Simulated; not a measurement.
{"formula": "La2Rh3Au", "space_group": "R-3m", "property": "electric field gradients and quadrupole couplings", "method": {"name": "r²SCAN", "program": "dft", "known_error": "These runs use's own PAW data, which differ from the ground state's."}, "notes": ["The gradients are for atoms at rest. Vzz is the tensor's principal value of largest size. A coupling is the size of eQVzz/h, for the isotope's tabulated quadrupole moment Q (Stone, IAEA, INDC(NDS)-0833, 2021).", "Spin–orbit coupling is left out, which can move the gradients at and beside Au. In our tests it moved some heavy elements' by next to nothing, and Bi's in Bi₂Se₃ by over half."], "caution": "Some of these results are doubtful; see the notes after them.", "structure": {"cell": {"a": 5.534, "c": 13.192}, "sites": [["La", "6c", 0, 0, 0.3759], ["Rh", "9d", 0.5, 0, 0.5], ["Au", "3a", 0, 0, 0]], "relaxed_in": "r²SCAN", "starting_structure": "a calculated one from the Alexandria database"}, "values": {"sites": {"La": {"Vzz_1e21_V_per_m2": 1.81, "asymmetry": 0.0, "isotope": "139La", "quadrupole_coupling_size_MHz": 9.0, "highest_NQR_line_MHz": 1.93}, "Rh": {"Vzz_1e21_V_per_m2": -8.8, "asymmetry": 0.09}, "Au": {"Vzz_1e21_V_per_m2": -32.1, "asymmetry": 0.0, "Vzz_axis": "along c", "isotope": "197Au", "quadrupole_coupling_size_MHz": 425, "highest_NQR_line_MHz": 213}}}, "ground_state": {"method": "r²SCAN", "program": "dft", "energy_above_hull_meV_per_atom": 47, "magnetic_order": "none"}, "notes_on_the_results": {"notes": ["By Löwdin's projections in the DFT code, Au's d orbitals hold 9.50 electrons, and dxy + dx²−y² − (dxz + dyz)/2 − dz² is +0.03, with z along the axis of Vzz. These counts move charge from anions to cations, so they compare only between sites with like neighbours, and to about 0.03 electron. A positive imbalance makes Vzz more positive, but uneven p orbitals, which aren't counted, often outweigh it.", "The gradient at Au is less sure than the known error says. Those of linear gold(I) were 11 to 38% too small, and those of square-planar gold(III) up to 1.9 mm/s off, most of all where the measured one is near zero.", "At La and Rh, a coarser mesh of k-points may change the gradient by up to a quarter, or by 0.04 × 10²¹ V/m² where it is small."]}, "run_times": {"this_property": ["r²SCAN single point with electric field gradients (6 atoms, 15×15×15 k-mesh): 44 s on 4 vCPUs (Intel Xeon).", "r²SCAN single point with electric field gradients on a coarser k-mesh as a check (6 atoms, 12×12×12 k-mesh): 56 s on 4 vCPUs (Intel Xeon).", "r²SCAN single point (6 atoms, 9×9×9 k-mesh): 25 s on 4 vCPUs (Intel Xeon).", "Together these used 8.3 vCPU-minutes."]}}